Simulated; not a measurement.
{"layers_of": "SiF", "formula": "SiF", "series": "Only the coverage changes.", "face": "NiSi₂(111)", "about": "Part of a network of reactions for the thermal atomic layer deposition of NiSi2 on itself. The slab was cut from the crystal at rev-vdW-DF2's lattice (a = 5.437 Å), and is 10.9 Å thick, with its lowest 50% of atoms held and Si outermost. In rev-vdW-DF2 it had the lowest surface energy of 18 endings of 9 low-index faces that aren't polar, each in its smallest cell, at chemical potentials midway between those of the film's equilibria with its two neighbouring solids. In rev-vdW-DF2's tests of this slab with Cl, CO and an adatom, a finer k-mesh than the energies' moved an energy of adsorption by up to 0.02 eV (2.5%), a wider cell (where the site was the same) by 0.009 eV (1.1%), and more held layers by 0.01 eV (1.2%), where the percentages are of those energies' mean size.", "method": "Plane-wave PAW DFT in our DFT code. rev-vdW-DF2 made the structures and vibrations, from starts that learned potentials proposed, and r²SCAN+rVV10, optB88-vdW and RPBE are single points on those structures. optB88-vdW is close kin to rev-vdW-DF2, so their agreement shows little. RPBE has no dispersion, so it binds large fragments too weakly, to the slab and to each other. A star marks what is adsorbed. Energies are electronic, with no zero-point energy unless they say so. PET-MAD ran with D3 dispersion. The slab is Ni36Si72, with its lowest 54 atoms held, in a cell of 1.15 nm² by 27.5 Å, with a dipole correction. Its k-mesh is 2×2 shifted for structures and 3×3 shifted for energies, which are extrapolated from a Gaussian smearing of 0.2 eV. Each energy had a search for lower electronic states. rev-vdW-DF2's also tested for a magnet, and the other methods have spin only where it found one. Each layer is the lowest that was found with every copy whole and touching the slab, and with no atom of the slab over about 1.8 Å from its site. It has to repeat with the cell, so an order that doesn't fit is missed. Copies may not come within bonding distance, of about 1.25 single bonds, except by metal, Si or B atoms, or as bare P. Nothing here tests a layer against breaking up, or against a compound of the film.", "known_errors": ["Against 9 binding energies of H, O and small molecules on Ru, Rh and Ir, derived from measurements, the mean absolute error was 0.33 eV (29% of the mean size) in rev-vdW-DF2, 0.49 (43%) in r²SCAN+rVV10, 0.33 (29%) in optB88-vdW and 0.29 (25%) in RPBE. In rev-vdW-DF2, all of them were too strong. RPBE's error is mostly that of NH₃ and two alkanes, which it binds too weakly or not at all. In rev-vdW-DF2, 7 differences between them of over 0.2 eV (0.61 on average) were 25% off, and 100% had the right sign. So rev-vdW-DF2 missed our pass mark (0.2 eV and 25%, with differences under 50% off and 85% right in sign). Trends between faces are barely tested. No measured case had a halogen, a precursor or a large ligand, or was on Mo or a compound.", "Against the 7 densest layers seen in vacuum on Ru and Rh, the mean absolute error was 0.10 of a layer (17% of the mean size) in rev-vdW-DF2, 0.14 (23%) in r²SCAN+rVV10, 0.10 (17%) in optB88-vdW and 0.08 (14%) in RPBE. Ours end where one more molecule binds by under 30 kT, partly at assumed temperatures, and Cl's and Br's were 56% and 31% too dense in rev-vdW-DF2, though slow sticking may limit the measured ones. Against 2 measured falls of binding with coverage on Ru, the mean absolute error was 0.18 eV (41% of the mean size) in rev-vdW-DF2, 0.15 (34%) in r²SCAN+rVV10, 0.18 (40%) in optB88-vdW and 0.07 (16%) in RPBE. So rev-vdW-DF2 met our pass mark (20% in the layers, and 0.2 eV and 50% in the falls). No measured case was of a large ligand, or on Mo or a compound.", "For 42 random fragments and faces, a search twice as long from another seed differed by 0.010 eV a copy on average over 216 counts (4% of their mean change with coverage), and 0.24 at worst, where no atom of the slab had moved by over 0.8 Å. Where one had, it was 0.037 eV a copy on average over 69 counts (11% of their mean change with coverage), and 0.23 at worst.", "In 54 random cases with no spin in the narrower cells, VASP's r²SCAN+rVV10 gave the changes in a copy's mean energy with coverage within 0.011 eV of this program's on average (2.4% of their mean size), and 0.05 eV at worst."], "search": "At each count the learned potential PET-MAD began 80 to 96 relaxations, of ordered and random arrangements and of changes to the lowest. Another learned potential also ranked the lowest, with short anneals. DFT relaxed up to 4 of each count, and a lower one may exist.", "reaction": "HF(g) + SiH4(g) → SiF* + 2.5 H2(g)", "how_to_read": "A further copy's energy is the mean for those added since the row before. Structures have z from the clean slab's highest atom. Only the last listed copy vibrates, with everything else still, and it needn't be a typical one.", "clean_face_in_rev-vdW-DF2": {"sides_Å": [[11.53, 0.0], [-5.77, 9.99]], "repeats_of_its_smallest_cell": 9, "work_function_eV": 4.74, "highest_atoms_Å": "Si 0.06 2.19 -1.44; Si -1.87 5.52 -1.44; Si -3.79 8.85 -1.44; Si 3.90 2.19 -1.44; Si 1.98 5.52 -1.44; Si 0.06 8.85 -1.44; Si 7.75 2.19 -1.44; Si 5.82 5.52 -1.44; Si 3.90 8.85 -1.44; Ni 1.98 1.08 -0.72; Ni 0.06 4.41 -0.73; Ni -1.87 7.74 -0.72; Ni 5.82 1.08 -0.72; Ni 3.90 4.41 -0.72; Ni 1.98 7.74 -0.72; Ni 9.67 1.08 -0.72; Ni 7.75 4.41 -0.72; Ni 5.82 7.74 -0.72; Si 5.82 9.96 0.00; Si 9.67 3.30 0.00; Si 7.75 6.63 0.00; Si -1.87 9.96 0.00; Si 1.98 3.30 0.00; Si 0.06 6.63 0.00; Si 1.98 9.96 0.00; Si 5.82 3.30 0.00; Si 3.90 6.63 0.00"}, "layers": [{"copies": 1, "per_nm²": 0.9, "each_further_copy_eV": {"rev-vdW-DF2": -1.03, "r²SCAN+rVV10": -1.0, "optB88-vdW": -1.04, "RPBE": -0.65, "range": "0.39 eV, 42% of their mean size (0.04 eV without RPBE)", "signs": "agree"}, "in_rev-vdW-DF2": {"copies_by_their_bonds": {"Si to 1 Ni and 2 Si": 1}, "bonds_to_the_slab_Å": {"Si–Ni": "2.53", "Si–Si": "2.40"}, "mean_bader_charge_e": -0.01, "work_function_eV": 4.95, "largest_move_of_a_slab_atom_Å": 0.1, "the_last_copy's_wavenumbers_cm-1": "71 105 142 190 303 789", "structure_Å": "F 9.46 0.97 2.71; Si 10.46 1.54 1.56"}}, {"copies": 3, "per_nm²": 2.6, "each_further_copy_eV": {"rev-vdW-DF2": -1.52, "r²SCAN+rVV10": -1.63, "optB88-vdW": -1.5, "RPBE": -1.14, "range": "0.49 eV, 34% of their mean size (0.13 eV without RPBE)", "signs": "agree"}, "mean_of_all_copies_eV": {"rev-vdW-DF2": -1.36, "r²SCAN+rVV10": -1.42, "optB88-vdW": -1.35, "RPBE": -0.98}, "in_rev-vdW-DF2": {"copies_by_their_bonds": {"Si to 1 Ni and 2 Si": 2, "Si to 1 Si": 1}, "bonds_to_the_slab_Å": {"Si–Ni": "2.36 to 2.68", "Si–Si": "2.35 to 2.59"}, "to_the_nearest_other_copy_Å": "2.32 to 2.41", "contacts_of_bonding_length_between_copies": {"Si–Si": 2}, "mean_bader_charge_e": 0.06, "work_function_eV": 5.28, "largest_move_of_a_slab_atom_Å": 0.22, "the_last_copy_is_bonded": "Si to 1 Ni and 2 Si", "the_last_copy's_wavenumbers_cm-1": "106 131 209 237 349 829", "structure_Å": "F -1.58 5.51 2.81; Si -0.56 4.98 1.66; F 1.58 2.78 3.36; Si 0.78 3.12 2.00; F 4.04 10.98 2.83; Si 4.87 11.45 1.52"}}, {"copies": 6, "per_nm²": 5.2, "each_further_copy_eV": {"rev-vdW-DF2": -1.66, "r²SCAN+rVV10": -1.77, "optB88-vdW": -1.73, "RPBE": -1.26, "range": "0.51 eV, 32% of their mean size (0.11 eV without RPBE)", "signs": "agree"}, "mean_of_all_copies_eV": {"rev-vdW-DF2": -1.51, "r²SCAN+rVV10": -1.6, "optB88-vdW": -1.54, "RPBE": -1.12}, "in_rev-vdW-DF2": {"copies_by_their_bonds": {"Si to 1 Si": 6}, "bonds_to_the_slab_Å": {"Si–Si": "2.36 to 2.37"}, "to_the_nearest_other_copy_Å": "2.36", "contacts_of_bonding_length_between_copies": {"Si–Si": 6}, "mean_bader_charge_e": 0.04, "work_function_eV": 5.86, "largest_move_of_a_slab_atom_Å": 0.14, "the_last_copy's_wavenumbers_cm-1": "119 122 195 348 381 807", "structure_Å": "F 1.80 10.06 3.37; Si 2.73 9.52 2.16; F -0.12 6.73 3.37; Si 0.81 6.19 2.16; F 9.49 3.40 3.37; Si 10.43 2.86 2.16; F 3.86 6.65 3.42; Si 2.96 7.17 2.17; F 1.94 3.32 3.42; Si 1.04 3.84 2.17; F 5.78 9.97 3.42; Si 4.88 10.50 2.17"}}, {"copies": 9, "per_nm²": 7.8, "each_further_copy_eV": {"rev-vdW-DF2": -0.91, "r²SCAN+rVV10": -0.98, "optB88-vdW": -0.8, "RPBE": -0.35, "range": "0.63 eV, 83% of their mean size (0.18 eV without RPBE)", "signs": "agree"}, "mean_of_all_copies_eV": {"rev-vdW-DF2": -1.31, "r²SCAN+rVV10": -1.39, "optB88-vdW": -1.29, "RPBE": -0.86}, "in_rev-vdW-DF2": {"copies_by_their_bonds": {"Si to 1 Ni and 2 Si": 6, "Si to 1 Si": 3}, "bonds_to_the_slab_Å": {"Si–Ni": "2.30 to 2.78", "Si–Si": "2.31 to 2.67"}, "to_the_nearest_other_copy_Å": "2.32 to 2.39", "contacts_of_bonding_length_between_copies": {"Si–Si": 6}, "mean_bader_charge_e": 0.09, "work_function_eV": 5.75, "largest_move_of_a_slab_atom_Å": 0.27, "the_last_copy_is_bonded": "Si to 1 Si", "the_last_copy's_wavenumbers_cm-1": "104 154 208 333 360 839", "structure_Å": "F 0.22 4.10 2.86; Si 0.91 4.64 1.51; F 5.91 1.02 2.86; Si 6.59 1.49 1.49; F 9.62 1.25 2.87; Si 8.94 1.68 1.48; F 4.76 6.41 3.46; Si 5.50 6.77 2.06; F 1.97 7.64 2.89; Si 2.01 6.74 1.55; F 7.67 4.32 2.82; Si 6.94 4.94 1.52; F -1.75 6.15 3.07; Si -1.82 7.15 1.79; F 5.99 9.71 3.50; Si 6.43 8.97 2.13; F 3.36 0.15 3.44; Si 3.06 -0.73 2.12"}}, {"copies": 12, "per_nm²": 10.4, "each_further_copy_eV": {"rev-vdW-DF2": -0.98, "r²SCAN+rVV10": -1.0, "optB88-vdW": -0.96, "RPBE": -0.32, "range": "0.68 eV, 83% of their mean size (0.04 eV without RPBE)", "signs": "agree"}, "mean_of_all_copies_eV": {"rev-vdW-DF2": -1.23, "r²SCAN+rVV10": -1.29, "optB88-vdW": -1.21, "RPBE": -0.73}, "in_rev-vdW-DF2": {"copies_by_their_bonds": {"Si to 1 Si": 6, "Si to 1 Ni and 2 Si": 6}, "bonds_to_the_slab_Å": {"Si–Ni": "2.37 to 2.38", "Si–Si": "2.38 to 2.51"}, "to_the_nearest_other_copy_Å": "2.33 to 2.41", "contacts_of_bonding_length_between_copies": {"Si–Si": 9}, "mean_bader_charge_e": 0.07, "work_function_eV": 5.92, "largest_move_of_a_slab_atom_Å": 0.22, "the_last_copy_is_bonded": "Si to 1 Si", "the_last_copy's_wavenumbers_cm-1": "113 157 189 309 385 820", "structure_Å": "F 6.94 6.41 3.59; Si 6.28 6.69 2.14; F 2.11 7.32 2.72; Si 2.89 8.07 1.51; F 1.17 3.08 3.59; Si 0.51 3.36 2.14; F 7.88 4.00 2.72; Si 8.65 4.74 1.51; F 2.11 0.67 2.72; Si 2.89 1.41 1.51; F 5.19 9.42 3.59; Si 5.12 8.71 2.15; F -0.57 6.09 3.59; Si -0.65 5.38 2.15; F 1.17 9.73 3.59; Si 0.51 10.02 2.14; F 9.34 1.45 2.72; Si 10.38 1.74 1.52; F -2.19 8.11 2.72; Si -1.15 8.40 1.52; F 3.58 4.78 2.72; Si 4.61 5.07 1.52; F 5.20 2.76 3.59; Si 5.12 2.05 2.14"}}, {"copies": 13, "per_nm²": 11.3, "mean_of_all_copies_eV": {"rev-vdW-DF2": -1.17, "r²SCAN+rVV10": -1.22, "optB88-vdW": -1.17, "RPBE": -0.66}, "in_rev-vdW-DF2": {"copies_by_their_bonds": {"Si to 1 Si": 8, "Si to 1 Ni and 2 Si": 4, "Si to 1 Ni and 3 Si": 1}, "bonds_to_the_slab_Å": {"Si–Ni": "2.26 to 2.40", "Si–Si": "2.33 to 2.91"}, "to_the_nearest_other_copy_Å": "2.35 to 2.42", "contacts_of_bonding_length_between_copies": {"Si–Si": 13}, "mean_bader_charge_e": 0.08, "work_function_eV": 6.65, "largest_move_of_a_slab_atom_Å": 1.07, "the_last_copy_is_bonded": "Si to 1 Si", "the_last_copy's_wavenumbers_cm-1": "109 134 158 313 393 762", "structure_Å": "F 10.07 2.91 3.58; Si 9.27 2.45 2.27; F 3.64 3.99 2.92; Si 3.84 3.05 1.62; F 0.34 4.57 2.86; Si 0.94 4.91 1.42; F 6.11 9.71 3.60; Si 5.39 9.10 2.28; F -2.39 9.65 4.24; Si -2.17 9.69 2.64; F 6.50 1.06 2.83; Si 5.28 1.11 1.75; F 2.31 7.49 2.67; Si 2.42 6.74 1.23; F 0.84 1.89 2.35; Si 2.12 1.24 1.56; F 2.70 9.78 3.82; Si 3.24 10.10 2.33; F 5.16 6.40 3.98; Si 5.85 6.79 2.57; F -0.47 7.24 3.41; Si -1.50 7.41 2.16; F 6.42 3.64 3.58; Si 7.36 3.82 2.27; F -3.14 5.97 4.23; Si -3.42 6.05 2.62"}}, {"copies": 14, "per_nm²": 12.2, "mean_of_all_copies_eV": {"rev-vdW-DF2": -1.06, "r²SCAN+rVV10": -1.11, "optB88-vdW": -1.06, "RPBE": -0.54}, "in_rev-vdW-DF2": {"copies_by_their_bonds": {"Si to 1 Si": 7, "Si to 1 Ni and 2 Si": 4, "Si to 1 Ni and 3 Si": 1, "Si to 1 Ni and 1 Si": 1, "no bond to the slab": 1}, "bonds_to_the_slab_Å": {"Si–Ni": "2.29 to 2.38", "Si–Si": "2.40 to 2.93"}, "to_the_nearest_other_copy_Å": "2.30 to 2.41", "contacts_of_bonding_length_between_copies": {"Si–Si": 16}, "mean_bader_charge_e": 0.07, "work_function_eV": 6.51, "largest_move_of_a_slab_atom_Å": 0.33, "the_last_copy_is_bonded": "no bond to the slab", "the_last_copy's_wavenumbers_cm-1": "118 140 158 349 381 803", "structure_Å": "F 0.60 0.07 3.88; Si 0.89 0.54 2.34; F 1.46 4.34 4.36; Si 1.85 4.04 2.82; F 5.64 3.53 3.81; Si 5.55 4.22 2.35; F -0.49 8.58 2.50; Si -1.67 8.02 1.53; F -1.03 2.57 3.71; Si -1.11 1.89 2.24; F 3.75 6.18 3.86; Si 3.64 5.50 2.39; F -3.21 7.12 4.32; Si -3.35 6.95 2.73; F 5.17 7.89 2.74; Si 6.39 8.11 1.68; F -1.12 5.19 2.67; Si 0.02 4.74 1.57; F 8.08 0.32 3.82; Si 8.67 0.30 2.32; F 1.68 7.38 2.78; Si 2.54 8.10 1.61; F 8.27 3.55 2.79; Si 7.75 4.80 1.85; F 5.87 1.08 2.73; Si 4.89 1.55 1.55; F 3.29 1.41 4.16; Si 2.79 1.88 2.69"}}], "denser_layers": "With 15 copies PET-MAD's relaxations left no such layer: a copy broke up (39 starts); a copy rose out of contact with the slab (25 starts). DFT didn't try that count. So the last row is where the search ended, and a real layer may saturate before or after it.", "unevenness": "In rev-vdW-DF2 these counts lie above patches of a thinner and a denser layer: 3 (0.46 eV a cell). Either the copies gather into islands, or the denser layer rebuilds the face, or the cell or the search missed a lower arrangement.", "whether_the_methods_agree_on_further_copies": {"margin_eV": 0.05, "on_each_member's_sign": {"agree": 5, "disagree": 0}, "on_each_pair's_order": {"agree": 7, "disagree": 0, "too_close_to_tell": 3}}, "doubts": ["Some of these results are doubtful; see the notes after them."], "notes_on_the_results": {"doubts": ["With 13 in the cell, atoms of the slab move by up to 1.1 Å, which the listed structures don't show. So those energies include a lifting of atoms or a rebuilding of the face, which wasn't searched for itself. They can lie several eV a cell above the lowest, so no further copy's energy is listed between such a row and the next."]}, "run_times": ["a search for a fragment's layers with the learned potential PET-MAD (144 atoms): 4,859 s on 16 vCPUs (AMD EPYC).", "anneals by molecular dynamics, and relaxations with a learned potential, and not DFT, 7 runs (110 to 136 atoms): 111 to 134 s each on one shared H100.", "relaxations with a learned potential, and not DFT, 7 runs (110 to 136 atoms): 1 to 2 s each on one shared H100.", "rev-vdW-DF2 relaxation of a slab in our DFT code, 28 runs (108 to 136 atoms): 33 to 375 s each on 16 vCPUs (AMD EPYC, Intel Xeon).", "rev-vdW-DF2 single point on a slab in our DFT code, with a search for lower electronic states, 9 runs (108 to 136 atoms): 26 to 579 s each on 16 vCPUs (AMD EPYC).", "r²SCAN+rVV10 single point on a slab in our DFT code, with a search for lower electronic states, 8 runs (108 to 136 atoms): 128 to 282 s each on 16 vCPUs (AMD EPYC).", "optB88-vdW single point on a slab in our DFT code, with a search for lower electronic states, 8 runs (108 to 136 atoms): 47 to 120 s each on 16 vCPUs (AMD EPYC).", "RPBE single point on a slab in our DFT code, with a search for lower electronic states, 8 runs (108 to 136 atoms): 45 to 81 s each on 16 vCPUs (AMD EPYC).", "rev-vdW-DF2 force constants of an adsorbate by finite differences in our DFT code, 7 runs (110 to 136 atoms): 218 to 344 s each on 16 vCPUs (AMD EPYC)."]}